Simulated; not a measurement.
{"formula": "BaSr2In", "space_group": "Immm", "property": "optical response and colour of a metal", "method": {"name": "r²SCAN", "program": "dft", "known_error": "In our tests on 21 metals, its reflectance near 633 nm missed the measured one by 4 percentage points in the median, but by 19 to 28 in copper, TiN and AuAl₂, and in an earlier test by 38 in VN."}, "notes": ["The spectrum is that of independent particles, without local fields or spin–orbit coupling. The free electrons' damping isn't calculated, but taken as 0.1 eV. The transitions between bands are smeared by 0.1 eV, and their lifetimes, which would smooth peaks and dips, are left out.", "A reflectance is a flat surface's at normal incidence, and the colour is that of its mirror reflection in daylight. They and ε are means over polarisations. The film is free-standing and has that mean ε, and the sunlight is AM1.5G. The sphere is far smaller than the wavelength, and a value for a range is a mean over photon energy.", "These are the figures of the magnetic order that is given, and can change much with that order. The plasma energy and colour can be far off if the moments are false.", "The lowest plasmon is taken as the first energy at which ε₁ rises through zero with an ε₂ under 2, or under 5 if that zero is sharp. The strongest peak of energy loss can lie far higher. Over 8 eV ε₁ often grazes zero, so the plasmon can be many eV wide, and another zero could have counted. Its energy hasn't been tested against measurement."], "caution": "The crystal's structure or ground state is in some doubt; see the notes after the results.", "structure": {"cell": {"a": 4.254, "b": 6.437, "c": 13.738}, "sites": [["Ba", "2a", 0, 0, 0], ["Sr", "4j", 0.5, 0, 0.305], ["In", "2c", 0.5, 0.5, 0]], "relaxed_in": "r²SCAN", "starting_structure": "a calculated one from the Alexandria database"}, "values": {"unscreened_plasma_energy_of_free_electrons_eV": 2.86, "least_unscreened_plasma_energy_over_polarisations_eV": 2.67, "polarisation_of_plasmon_and_onset": "along a", "lowest_plasmon_eV": 8.7, "interband_onset_eV": null, "reflectance_percent": {"450 nm": 43, "550 nm": 50, "633 nm": 56, "650 nm": 57}, "permittivity_at_633_nm": {"ε1": -4.4, "ε2": 7.8}, "interband_ε2": {"0.5 eV": 47, "0.75 eV": 30, "1 eV": 22, "1.25 eV": 16, "1.5 eV": 11, "2 eV": 7.4, "3 eV": 5.4, "5 eV": 2.6}, "plasmonic_quality_−ε1/ε2_at_633_nm": 0.57, "colour_CIELAB": {"L*": 76, "a*": 1, "b*": 7, "C*": 8}, "sunlight_absorbed_by_an_opaque_piece_percent": 44, "daylight_through_a_10_nm_film_percent": 50, "width_of_hyperbolic_range_eV": 0.0, "absorption_of_a_small_sphere_in_water_um2_per_um3": {"400 to 700 nm": 41, "700 to 1350 nm": 9.7}, "mean_interband_ε2_from_800_to_2500_nm": 23}, "ground_state": {"method": "r²SCAN", "program": "dft", "energy_above_hull_meV_per_atom": 74, "magnetic_order": "ferromagnetic", "kind_of_order_is_decided_in_this_method": false}, "notes_on_the_results": {"notes": ["The free electrons' plasma energy is 2.86 eV (3.2 along a, 2.7 along b and 2.7 along c). The plasmon is given for light polarised along a, where the crystal conducts best. With the transitions between bands, the lowest plasmon lies at 8.70 eV, where that polarisation's ε₁ rises through zero and ε₂, with the free electrons' part, is 0.33. By axis, the lowest plasmons are: none under 8 eV along a, 5.76 eV along b and none under 8 eV (a zero at 3.65 eV is too damped) along c.", "For light polarised along a, the ε₂ of the transitions between bands is already over 1 at 0.3 eV, the lowest energy that is looked at, so no onset is given. A clear window, in which it stays under 1 just above the plasmon, is looked for only where the plasmon lies under 5 eV.", "At 633 nm, by axis, ε is −5.2 + 7.3i along a, −1.3 + 10i along b and −6.8 + 6.1i along c. Depending on the polarisation, it reflects 57% along a, 45% along b and 65% along c, a contrast of 19 points by the unrounded values.", "Between 0.5 and 5 eV, a small sphere of it in water absorbs with its most prominent peak at 4.30 eV, where its cross-section for each volume is 106 μm² per μm³ and ε is −2.1 + 2.4i for the polarisation that absorbs most. The sphere's plasmon needs ε₁ near −3.5 and a small ε₂.", "From 3.65 eV to 4.47 eV, ε₁ is negative for one polarisation and positive for another, and that is the widest of several such stretches. But to count as hyperbolic it has to be larger in size than ε₂ in both, and no such range is 0.05 eV wide. Within that stretch it comes nearest at 3.96 eV, where ε is −1.9 + 3.6i along a, −2.7 + 2.9i along b and 0.84 + 3.3i along c.", "The remaining notes are on the crystal's structure and ground state.", "The magnetic order is undecided, since no order with opposed spins was tried. DFT often gives a metal weak moments that the real one lacks, so this one's may not be real."]}, "run_times": {"this_property": ["r²SCAN single point with independent-particle optics (4 atoms, 1,280 k-points, 640-point k-mesh for the optics, 87 bands, k·p interpolation between the k-points, spin-polarised): 61 s on 16 vCPUs (AMD EPYC)."]}}